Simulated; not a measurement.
{"formula": "NaPd3Sn2", "space_group": "P6mm", "property": "electric field gradients and quadrupole couplings", "method": {"name": "r²SCAN", "program": "our DFT code", "known_error": "In our tests on 74 crystals, 83 quadrupole couplings of various elements lay typically 10% from the measured ones, and within 25% four times in five, though small ones can be far off."}, "notes": ["The gradients are for atoms at rest. Vzz is the tensor's principal value of largest size. A coupling is the size of eQVzz/h, for the isotope's tabulated quadrupole moment Q (Stone, IAEA, INDC(NDS)-0833, 2021).", "Spin–orbit coupling is left out, which can move the gradients at and beside Sn. In our tests it moved some heavy elements' by next to nothing, and Bi's in Bi₂Se₃ by over half.", "The gradient at Pd is what is left of large parts that cancel. In our repeats of gradients over 0.3 × 10²¹ V/m² that passed our other checks, our DFT code's and VASP's sizes differed by over a quarter at 3 of 36 sites of Pd and 12 of 55 of Pt."], "caution": "Some of these results are doubtful; see the notes after them.", "values": {"sites": {"Na": {"Vzz_1e21_V_per_m2": 1.21, "asymmetry": 0.0, "Vzz_axis": "along c", "isotope": "23Na", "quadrupole_coupling_size_MHz": 3.04, "highest_NQR_line_MHz": 1.52}, "Pd": {"Vzz_1e21_V_per_m2": -4.28, "asymmetry": 0.12, "isotope": "105Pd", "quadrupole_coupling_size_MHz": 68.3, "highest_NQR_line_MHz": 20.4}, "Sn": {"Vzz_1e21_V_per_m2": -19.8, "asymmetry": 0.0}}}, "structure": {"cell": {"a": 5.753, "c": 4.272}, "sites": [["Na", "1a", 0, 0, 0], ["Pd", "3c", 0.5, 0, 0.2193], ["Sn", "2b", "1/3", "2/3", 0.7181]], "relaxed_in": "r²SCAN", "starting_structure": "a calculated one from the Materials Project"}, "ground_state": {"method": "r²SCAN", "program": "our DFT code", "energy_above_hull_meV_per_atom": 0, "magnetic_order": "none"}, "notes_on_the_results": {"notes": ["At Pd and Sn, a coarser mesh of k-points may change the gradient by up to a quarter, or by 0.04 × 10²¹ V/m² where it is small.", "The remaining notes are on the crystal's structure and ground state.", "Learned potentials relaxed some other structures of this formula and put them higher, and DFT didn't calculate them, so one may still be lower."]}, "run_times": {"this_property": ["Our DFT code, r²SCAN single point with electric field gradients, 2 runs (6 atoms): 51 s (1,815 k-points) and 55 s (3,724 k-points) on 4 vCPUs (Intel Xeon)."]}}